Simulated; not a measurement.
{"formula": "Bi2ScO4F", "space_group": "P4/mmm", "property": "effective masses", "method": {"name": "r²SCAN without spin–orbit coupling or phonons, as the bare bands' conductivity masses, averaged over each edge's carriers at 300 K", "program": "The DFT code and BoltzTraP2 26.3.1", "known_error": "Without spin–orbit coupling, masses in compounds of Tl, Pb, Bi, Po or At can be far off, and in our tests on two lead chalcogenides were about four times the measured ones or more."}, "notes": ["A carrier's mass is the harmonic mean over directions.", "The distance to the next band is the least at one k-point, among the states within 0.1 eV of the edge.", "Spin–orbit coupling on its heavy atoms can change the masses markedly.", "Coordinates of k are in the reciprocal axes of the conventional cell.", "The remaining notes are on the crystal's structure and ground state.", "The gap in r²SCAN is typically 20 to 30% too narrow, by our tests.", "With spin–orbit coupling a gap in r²SCAN is usually too narrow, so it needn't be nearer the real one than the gap without."], "structure": {"cell": {"a": 3.707, "c": 8.379}, "sites": [["Bi", "2g", 0, 0, 0.2918], ["Sc", "1c", 0.5, 0.5, 0], ["O", "4i", 0, 0.5, 0.1527], ["F", "1d", 0.5, 0.5, 0.5]], "relaxed_in": "r²SCAN", "starting_structure": "a calculated one from the Open Quantum Materials Database"}, "values": {"electron_mass_mₑ": 0.29, "electron_masses_by_direction_mₑ": {"in the ab plane": 0.28, "along c": 0.3}, "electron_density_of_states_mass_mₑ": 0.28, "effective_density_of_conduction_states_at_300_K_per_cm3": 3.7e+18, "conduction_bottom_at": "Γ", "distance_to_the_next_conduction_band_eV": 2.45, "hole_mass_mₑ": 0.98, "hole_masses_by_direction_mₑ": {"in the ab plane": 3.2, "along c": 0.41}, "hole_density_of_states_mass_mₑ": 4.0, "effective_density_of_valence_states_at_300_K_per_cm3": 2e+20, "valence_top_at": "near k = (0.19, 0, 0)", "distance_to_the_next_valence_band_eV": 0.48}, "ground_state": {"method": "r²SCAN", "program": "dft", "energy_above_hull_meV_per_atom": 64, "magnetic_order": "none"}, "run_times": {"this_property": ["r²SCAN single point with band energies, 5 runs (8 atoms, 72 k-points): from 6 s (bands at 1 k-point) to 22 s (bands at 227 k-points) on 4 vCPUs (AMD EPYC), summing to 71 s.", "r²SCAN single point with band energies, 2 runs (8 atoms, 72 k-points, bands at 320 k-points): 7 to 9 s each on 16 vCPUs (AMD EPYC).", "BoltzTraP2, band interpolation and Boltzmann transport (8 atoms, 2 bands, 754 irreducible k-points): 29 s on 4 vCPUs (AMD EPYC).", "Together these used 11 vCPU-minutes."]}}